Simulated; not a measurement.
{"formula": "LiMo3O4(PO4)3", "space_group": "P-1", "property": "Bader charges", "method": {"name": "r²SCAN+U (U = 2.7 eV on Mo), with Bader's analysis of the density", "program": "our DFT code", "known_error": "In our tests on over 100 crystals, our DFT code's and VASP's mean charges of an element differed by 0.01 e in the median, and by about 0.3 e at most, in perchlorates, where our DFT code's match a calculation with all the electrons."}, "notes": ["Sites are numbered by element in the order of the structure's list, and are given only where an element's atoms differ by 0.05 e or more.", "A Bader charge is not an oxidation state: in a salt it's usually smaller, and in an alloy it also counts how the atoms share the space.", "Our own script averages the atoms' charges, and gives any maximum of the density on a bond between two like atoms of a non-metal or metalloid to those atoms.", "The remaining notes are on the crystal's structure and ground state.", "The gap in r²SCAN+U may be too narrow, but a U on Mo or W can also open a gap in a crystal that is really a metal.", "r²SCAN+U can choose the wrong magnetic order, or give one to a crystal that really has none.", "A U can give moments to a compound with one d electron that really has none, as it does the metal SrVO₃, and VO₂, whose ions really pair."], "structure": {"cell": {"a": 6.382, "b": 7.738, "c": 12.541, "alpha": 79.67, "beta": 77.46, "gamma": 81.34}, "sites": [["Li", "2i", 0.0844, 0.3423, 0.3224], ["Mo", "2i", 0.0923, 0.2597, 0.8376], ["Mo", "2i", 0.2949, 0.7899, 0.4702], ["Mo", "2i", 0.4627, 0.8068, 0.8463], ["P", "2i", 0.0587, 0.1539, 0.1112], ["P", "2i", 0.1901, 0.161, 0.5704], ["P", "2i", 0.446, 0.5131, 0.6871], ["O", "2i", 0.0264, 0.2453, 0.4956], ["O", "2i", 0.0682, 0.9558, 0.1107], ["O", "2i", 0.0968, 0.5671, 0.1721], ["O", "2i", 0.1133, 0.2145, 0.6845], ["O", "2i", 0.1245, 0.2512, 0.9945], ["O", "2i", 0.1661, 0.7676, 0.8328], ["O", "2i", 0.2141, 0.9593, 0.5851], ["O", "2i", 0.2168, 0.1881, 0.1816], ["O", "2i", 0.2676, 0.6005, 0.6245], ["O", "2i", 0.3034, 0.9574, 0.3656], ["O", "2i", 0.3525, 0.3893, 0.7909], ["O", "2i", 0.3628, 0.5845, 0.3843], ["O", "2i", 0.3748, 0.0293, 0.8437], ["O", "2i", 0.4003, 0.2356, 0.512], ["O", "2i", 0.4357, 0.7163, 0.9788], ["O", "2i", 0.449, 0.3457, 0.2727]], "relaxed_in": "r²SCAN+U (U = 2.7 eV on Mo)", "starting_structure": "a measured one from the Crystallography Open Database"}, "values": {"mean_charges_e": {"Li": 0.94, "Mo": 2.75, "P": 3.9, "O": -1.31}, "charges_of_unlike_sites_e": {"Mo1": 2.71, "Mo2": 2.7, "Mo3": 2.84, "O1": -1.49, "O2": -1.46, "O3": -0.82, "O4": -1.48, "O5": -1.45, "O6": -1.45, "O7": -1.48, "O8": -1.45, "O9": -1.53, "O10": -0.81, "O11": -1.44, "O12": -1.46, "O13": -0.93, "O14": -1.46, "O15": -0.72, "O16": -1.45}, "mean_basin_volumes_Å3": {"Li": 4.0, "Mo": 9.9, "P": 2.7, "O": 15.6}}, "ground_state": {"method": "r²SCAN+U", "program": "our DFT code", "energy_above_hull_meV_per_atom": 15, "magnetic_order": "ferrimagnetic"}, "notes_on_the_results": {"notes": ["The remaining notes are on the crystal's structure and ground state.", "Its opposed Mo moments are equal, as in an antiferromagnet, and it counts as ferrimagnetic only because no symmetry relates their sites."]}, "run_times": {"this_property": ["Our DFT code, r²SCAN+U single point with Bader charges (46 atoms, 90 k-points, spin-polarised): 3.3 min on 16 vCPUs (AMD EPYC)."]}}